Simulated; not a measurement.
{"film": "amorphous Ga–Zn oxide (Ga:Zn = 1:5)", "defect": "one added H", "series": "Added H atoms in amorphous Ga–Zn oxide (Ga:Zn = 1:5), from site to site", "method": "Plane-wave PAW DFT in our DFT code, at the one k-point (¼, ¼, ¼) and at the film's own fixed lattice. r²SCAN found the structures, with the middle of a smooth cutoff at 330 eV in the searches and then at 540 eV. HSE06, DD-PBE0 and HISS are single points at those structures, at 510 eV. DD-PBE0 has 1/ε∞ = 0.288 of exact exchange, by the film's calculated ε∞, and HISS is a double range-separated hybrid. An even number of electrons was relaxed without spin, and then tested for a lower magnetic state in r²SCAN, but in the hybrids only at saddles with a narrow gap. \"HSE06, relaxed\" is no single point, but has each structure converged again in HSE06. At each charge DFT relaxed starting structures about the site, and for a full shell that stayed there a learned potential proposed more. The lowest form at the site was taken, which needn't be the lowest in the cell. Where hops were searched, it then settled, step by step, into any lower minimum that it reaches with its electrons kept, either over less than 0.2 eV or, if that minimum is no hop away, by a way no higher than its lowest hop. Values are for the settled form unless they say otherwise. H was searched throughout one sphere, of radius 3.5 Å about an O, so its forms lie at different places. At +1 it's a hydroxyl. At −1 it was searched as H⁻ on metal, and separately as a hydroxyl beside two electrons that metals trap within 4.2 Å of the H, and a level takes the lower of those in each method unless it says otherwise. That second search mostly began by drawing two metals together as the O between them made way. It had no learned potential, hops or settling, so how fast its form arises is unknown, and charge 0 wasn't started from it. A hop moves an O or H by over 1.5 Å to another site, or changes what an H is bonded to. It keeps any trapped electrons at every minimum and saddle on its way, and in r²SCAN has a barrier back of at least 0.15 eV. Its barrier is r²SCAN's highest saddle over the start, with no zero-point energy or correction for images. Where it has several, those within 0.1 eV of that one were tested too, and some lower ones, as where its prefactor is large. Its rate adds the waiting time over any of them that lengthens the wait by a quarter or more in some method. An untested one may still be the slowest. A rate is along that one way, and counts no time in any minimum but the start. A hop's end may fall further. A single hop may be undone, so these aren't the activation energies of diffusion. Climbing-image nudged elastic bands (NEBs) ran towards the likeliest neighbouring minima. A saddle was sought at each hump, and any that converged was relaxed down both sides, until saddles, or NEBs with no hump, joined the two ends, or a few rounds had run. The lowest hops found are given, with each sort of end in turn. Rates are from harmonic transition-state theory with quantum modes and no thermal expansion, times Skodje and Truhlar's tunnelling factor for a parabolic barrier. A prefactor is one saddle's rate divided by exp(−barrier/kT), so it includes the zero-point energy, which the barrier leaves out. Every method's rate has r²SCAN's prefactor, in which any other mode within 15 cm⁻¹ of zero counts as 15. The modes are the whole cell's, at the lower cutoff. Structures and charges are r²SCAN's. In, Ga and Zn count as bonded to O within 2.65, 2.35 and 2.5 Å, and to H within 2.45, 2.2 and 2.25. A bond to O is broken or made if it passes that by 0.15 Å on both sides. Coordinates are in Å from the O, the vacant site, the H or the middle of two H.", "film's_making": "The film is modelled by 7 cubic, periodic and stoichiometric cells of 150 atoms, with no surface and no hydrogen of their own. A learned potential cooled each from a melt, at 30 K/ps from 1,900 to 700 K, at no pressure. Most compositions were cooled more slowly, but those like this one then tend to crystallise. 1 more of this film's cells was dropped for beginning to crystallise. r²SCAN relaxed the cells to zero pressure, though a cube keeps a shear stress of about 1 GPa, and aged them: it put a vacancy (neutral, and +2) or a proton at each O, or a hydride beside each metal atom, relaxed, undid that and relaxed again, and kept any form that was over 0.04 eV lower with no O–O or metal–metal bond. A wider search can still find lower ones. A sputtered or ALD film isn't made so, and its structure may differ.", "known_errors": "At 34 sites r²SCAN's search was repeated with twice the effort and another seed. Of their 50 lowest barriers, 37 stayed within 0.05 eV. The rest moved by a median of 24%, and three several-fold, mostly as the defect began in another form. At the full cutoff and with opposite finite differences, 12 hops' r²SCAN prefactors moved by 0.08 of a decade (root mean square; 20%), but the harmonic approximation itself wasn't tested. Converged again in cells eight times as large, in r²SCAN at the lower cutoff, 61 barriers moved by 0.10 eV (root mean square; 12% of their mean), and most where the defect rearranges the film widely. Nine more had saddles whose filled level lay over r²SCAN's conduction edge or within 0.3 eV of it, and at least four of those ionised. Even with their electrons kept at the defect, the nine fell by 25% on average (17% in HSE06 at those structures), and two by over 75%. At the same structures, 31 r²SCAN barriers differed in VASP by 0.05 eV (root mean square; 6%). Against the RPA at the same structures, 36 barriers of defects with H were on average 12% lower in r²SCAN, and 7 to 8% in HSE06 and DD-PBE0, while HISS's scattered by 12%. For 24 of bare vacancies, the root mean square difference was 5% in HSE06 and DD-PBE0, 10% in r²SCAN and 14% in HISS. ", "lab_check": "We found no measurement of single hops in a film, or of H⁻'s, so only H⁺'s long-range diffusion was tested. For H⁺ in crystalline In₂O₃, HSE06's diffusivity at 450 °C was 6 times the measured one, within our bar of 30 times, but its activation energy was 44% (0.21 eV) too high, which misses our bar of 25%. In amorphous InGaZnO₄, HSE06's diffusivity (a geometric mean of eight cells) was off from four measured ones by a factor of 12 (from the logarithms' root mean square), within the bar of 30, being about 12 times too low at 100 °C and 19 times too high at 400. Its activation energy was 54% (0.44 eV) over the slope through those four, which misses the bar of 25%, and the other methods' were 46 to 68% over. The search was widened after the first comparison, in which HSE06 had a factor of 14 and 61%. The four are from one study, by way of a later paper's figure, of films rich in H whose ratio we took to be 1:1:1, and don't lie on one line: deuterium's slope up to 200 °C is 0.89 eV, and H's from 300 °C is 1.29. In crystalline ZnO, where we set no bar as measured slopes disagree, HSE06's diffusivity at 300 °C was about 85 times two measured ones, which traps may lower. Models of films' anneals and transistors' drift that were built on like calculations have missed their tests against measurements.", "cell": {"atoms": "Ga12 Zn60 O78", "side_Å": 12.34, "film's_density_g/cm³": 5.27}, "site": "cell 5, site 128, an O that was chosen at random, apart from its cell's others", "charges": [{"charge": "+1", "start": {"hydrogen_is": "a hydroxyl", "hydrogen": [{"nearest_O_Å": 0.977, "next_O_Å": 1.9, "between_those_O_Å": 2.83, "nearest_O's_metals": "Zn at 2.01 Å (4 O), Zn at 2.01 Å (4 O), Zn at 2.04 Å (4 O)", "Bader_charge_e": 0.6}]}, "search": "16 relaxations at neighbouring places, 28 NEBs and 34 saddles", "hops": [{"hop": "the proton moves to another O", "saddles_on_the_way": 1, "H_moves_Å": [2.28], "film's_change": {"furthest_move": "Zn by 0.71 Å", "move_over_0.5_Å": "1 Zn and 1 O", "bonds_made": "1 Zn–O"}, "saddle": {"its_unstable_mode_moves_most": "H", "hydrogen": [{"nearest_O_Å": 1.244, "next_O_Å": 1.25, "between_those_O_Å": 2.41, "nearest_O's_metals": "Zn at 1.94 Å (4 O), Zn at 1.96 Å (4 O), Zn at 2.09 Å (4 O)", "Bader_charge_e": 0.6}], "atoms_within_3.5_Å_of_the_moving_H_xyz": "H 0.00 0.00 0.00; O 1.20 0.15 0.28; O -1.21 0.14 0.28; Zn -0.07 0.32 1.93; Zn 1.51 2.06 0.13; Zn -2.04 1.36 -0.94; O 0.34 2.26 1.81; Zn -2.81 -1.08 0.47; O -1.78 0.17 -2.53; Zn 2.98 -0.57 0.63; O -0.37 -1.32 2.78; O 1.46 -1.42 -2.35; Zn -0.31 -1.00 -2.94; O 1.17 2.86 -1.56; Zn -0.58 -2.96 1.75", "imaginary_wavenumber_cm⁻¹": 1254}, "end": {"hydrogen_is": "a hydroxyl", "hydrogen": [{"nearest_O_Å": 0.97, "next_O_Å": 2.35, "between_those_O_Å": 2.8, "nearest_O's_metals": "Zn at 1.97 Å (4 O), Zn at 2.03 Å (4 O), Zn at 2.10 Å (4 O)", "Bader_charge_e": 0.57}]}, "end_over_the_start_eV": {"r²SCAN": 0.22, "HSE06": 0.26, "DD-PBE0": 0.27, "HISS": 0.3, "HSE06, relaxed": 0.26}, "barrier_eV": {"r²SCAN": 0.88, "HSE06": 0.93, "DD-PBE0": 0.97, "HISS": 1.07, "HSE06, relaxed": 0.93}, "barrier's_range_across_methods": {"eV": 0.18, "percent_of_their_mean": 19}, "zero-point_change_eV": -0.15, "rates": {"100 °C": {"prefactor_THz": 1900.0, "log10_of_the_rate_per_second": {"r²SCAN": 3.3, "HSE06": 2.7, "DD-PBE0": 2.1, "HISS": 0.9, "HSE06, relaxed": 2.7}, "range_in_decades": 2.5, "H's_rate_over_D's": 7.8}, "250 °C": {"prefactor_THz": 300.0, "log10_of_the_rate_per_second": {"r²SCAN": 6.0, "HSE06": 5.5, "DD-PBE0": 5.1, "HISS": 4.2, "HSE06, relaxed": 5.5}, "range_in_decades": 1.8, "H's_rate_over_D's": 3.6}, "400 °C": {"prefactor_THz": 130.0, "log10_of_the_rate_per_second": {"r²SCAN": 7.5, "HSE06": 7.1, "DD-PBE0": 6.8, "HISS": 6.1, "HSE06, relaxed": 7.1}, "range_in_decades": 1.4, "H's_rate_over_D's": 2.7}}}, {"hop": "the proton moves to another O", "saddles_on_the_way": 2, "at_the_highest": "H turns on its O", "H_moves_Å": [3.04], "film's_change": {"furthest_move": "Zn by 1.07 Å", "move_over_0.5_Å": "2 Zn", "bonds_broken": "1 Zn–O", "bonds_made": "1 Zn–O"}, "saddle": {"its_unstable_mode_moves_most": "H", "hydrogen": [{"nearest_O_Å": 0.964, "next_O_Å": 2.73, "between_those_O_Å": 3.15, "nearest_O's_metals": "Ga at 1.91 Å (4 O), Zn at 1.93 Å (3 O)", "Bader_charge_e": 0.56}], "atoms_within_3.5_Å_of_the_moving_H_xyz": "H 0.00 0.00 0.00; O -0.67 -0.69 0.02; Zn 0.81 2.11 0.74; Ga -0.16 -2.08 1.23; Zn -2.42 -0.10 -0.54; O -0.25 1.40 2.33; Zn 1.26 -2.25 -1.52; O 1.63 2.34 -0.97; O 2.18 -0.49 -2.08; O 0.68 -1.34 2.70; O 1.13 -2.97 0.25; O 2.50 1.33 1.62; Zn 1.34 0.50 3.04", "imaginary_wavenumber_cm⁻¹": 289}, "end": {"hydrogen_is": "a hydroxyl", "hydrogen": [{"nearest_O_Å": 0.974, "next_O_Å": 2.41, "between_those_O_Å": 3.32, "nearest_O's_metals": "Ga at 1.99 Å (4 O), Zn at 2.00 Å (3 O), Zn at 2.41 Å (4 O)", "Bader_charge_e": 0.57}]}, "end_over_the_start_eV": {"r²SCAN": 0.87, "HSE06": 0.96, "DD-PBE0": 0.97, "HISS": 1.01, "HSE06, relaxed": 0.95}, "barrier_eV": {"r²SCAN": 1.03, "HSE06": 1.11, "DD-PBE0": 1.1, "HISS": 1.12, "HSE06, relaxed": 1.11}, "barrier's_range_across_methods": {"eV": 0.09, "percent_of_their_mean": 8}, "zero-point_change_eV": -0.02, "rates": {"100 °C": {"prefactor_THz": 25.0, "log10_of_the_rate_per_second": {"r²SCAN": -0.5, "HSE06": -1.5, "DD-PBE0": -1.5, "HISS": -1.7, "HSE06, relaxed": -1.5}, "range_in_decades": 1.2, "H's_rate_over_D's": 1.5}, "250 °C": {"prefactor_THz": 26.0, "log10_of_the_rate_per_second": {"r²SCAN": 3.5, "HSE06": 2.7, "DD-PBE0": 2.8, "HISS": 2.7, "HSE06, relaxed": 2.8}, "range_in_decades": 0.9, "H's_rate_over_D's": 1.4}, "400 °C": {"prefactor_THz": 26.0, "log10_of_the_rate_per_second": {"r²SCAN": 5.7, "HSE06": 5.1, "DD-PBE0": 5.2, "HISS": 5.1, "HSE06, relaxed": 5.1}, "range_in_decades": 0.7, "H's_rate_over_D's": 1.3}}}, {"hop": "the proton moves to another O", "saddles_on_the_way": 2, "H_moves_Å": [3.1], "film's_change": {"furthest_move": "O by 1.54 Å", "move_over_0.5_Å": "3 O and 3 Zn", "bonds_broken": "3 Zn–O", "bonds_made": "4 Zn–O"}, "saddle": {"its_unstable_mode_moves_most": "H", "hydrogen": [{"nearest_O_Å": 0.977, "next_O_Å": 2.31, "between_those_O_Å": 3.14, "nearest_O's_metals": "Ga at 1.90 Å (4 O), Zn at 1.91 Å (3 O)", "Bader_charge_e": 0.59}], "atoms_within_3.5_Å_of_the_moving_H_xyz": "H 0.00 0.00 0.00; O 0.57 -0.10 -0.79; Zn -0.70 0.40 -2.12; Ga 1.63 -1.57 -0.20; O -1.74 -1.00 1.15; Zn 0.16 1.52 2.14; O 1.65 1.94 0.91; O 0.42 -2.88 -0.09; O 2.53 -0.86 1.26; O -1.60 2.03 1.51; O -1.97 1.71 -1.64; Zn -2.89 0.52 1.38; Zn -0.87 -1.55 2.74; O -0.23 0.17 3.45; Zn -2.17 -2.69 0.34", "imaginary_wavenumber_cm⁻¹": 269}, "end": {"hydrogen_is": "a hydroxyl", "hydrogen": [{"nearest_O_Å": 0.993, "next_O_Å": 1.75, "between_those_O_Å": 2.74, "nearest_O's_metals": "Zn at 2.00 Å (4 O), Zn at 2.01 Å (4 O), Zn at 2.07 Å (4 O)", "Bader_charge_e": 0.61}]}, "end_over_the_start_eV": {"r²SCAN": 0.56, "HSE06": 0.61, "DD-PBE0": 0.59, "HISS": 0.54, "HSE06, relaxed": 0.61}, "barrier_eV": {"r²SCAN": 1.1, "HSE06": 1.17, "DD-PBE0": 1.17, "HISS": 1.18, "HSE06, relaxed": 1.17}, "barrier's_range_across_methods": {"eV": 0.08, "percent_of_their_mean": 7}, "zero-point_change_eV": 0.0, "rates": {"100 °C": {"prefactor_THz": 5.6, "log10_of_the_rate_per_second": {"r²SCAN": -2.1, "HSE06": -3.1, "DD-PBE0": -3.0, "HISS": -3.1, "HSE06, relaxed": -3.0}, "range_in_decades": 1.1, "H's_rate_over_D's": 1.2}, "250 °C": {"prefactor_THz": 6.1, "log10_of_the_rate_per_second": {"r²SCAN": 2.2, "HSE06": 1.5, "DD-PBE0": 1.5, "HISS": 1.4, "HSE06, relaxed": 1.5}, "range_in_decades": 0.8, "H's_rate_over_D's": 1.2}, "400 °C": {"prefactor_THz": 6.3, "log10_of_the_rate_per_second": {"r²SCAN": 4.6, "HSE06": 4.0, "DD-PBE0": 4.1, "HISS": 4.0, "HSE06, relaxed": 4.1}, "range_in_decades": 0.6, "H's_rate_over_D's": 1.2}}}]}, {"charge": "−1", "start": {"hydrogen_is": "H on metal", "hydrogen": [{"nearest_O_Å": 2.488, "its_metals": "Zn at 1.61 Å (3 O), Zn at 1.71 Å (5 O)", "Bader_charge_e": -0.44}]}, "search": "60 relaxations at neighbouring places, 33 NEBs and 37 saddles", "ionising": "It can give electrons to the conduction band, as it becomes a hydroxyl. In r²SCAN the lowest such way found has its top 1.40 eV over the start. That is only an upper bound, and has no rate, since the band lies well over its true edge at this k-point.", "hops": [{"hop": "H moves among the metals", "saddles_on_the_way": 5, "H_moves_Å": [2.11], "film's_change": {"furthest_move": "O by 1.35 Å", "move_over_0.5_Å": "3 O and 4 Zn", "bonds_broken": "6 Zn–O", "bonds_made": "3 Zn–O"}, "saddle": {"its_unstable_mode_moves_most": "O", "hydrogen": [{"nearest_O_Å": 2.403, "its_metals": "Zn at 1.50 Å (2 O)", "Bader_charge_e": -0.3}], "moving_O's_metals": "Ga at 1.78 Å (4 O), Zn at 1.85 Å (4 O), Zn at 2.39 Å (5 O)", "atoms_within_3.5_Å_of_the_moving_O_xyz": "O 0.00 0.00 0.00; Ga 0.51 -1.71 0.01; Zn -1.40 1.19 -0.22; Zn 2.20 0.36 -0.86; H -1.69 -1.99 0.66; O 2.13 1.68 0.57; O 1.80 -1.52 -1.46; O 1.57 -1.93 1.54; Zn -1.60 -1.39 2.03; Zn 0.65 2.57 1.59; O -1.89 1.35 -2.06; O -0.92 3.03 0.48; O -0.10 -3.35 -0.57", "imaginary_wavenumber_cm⁻¹": 121}, "end": {"hydrogen_is": "H on metal", "hydrogen": [{"nearest_O_Å": 2.231, "its_metals": "Zn at 1.64 Å (3 O), Zn at 1.84 Å (4 O), Zn at 1.99 Å (4 O), Zn at 2.14 Å (4 O)", "Bader_charge_e": -0.44}]}, "end_over_the_start_eV": {"r²SCAN": 0.39, "HSE06": 0.43, "DD-PBE0": 0.47, "HISS": 0.55, "HSE06, relaxed": 0.43}, "barrier_eV": {"r²SCAN": 1.14, "HSE06": 1.22, "DD-PBE0": 1.24, "HISS": 1.3, "HSE06, relaxed": 1.22}, "barrier's_range_across_methods": {"eV": 0.16, "percent_of_their_mean": 13}, "zero-point_change_eV": -0.03, "other_saddles_that_slow_it": [{"over_r²SCAN's_highest_eV": {"r²SCAN": -0.02, "HSE06": -0.03, "DD-PBE0": -0.05, "HISS": -0.08}, "imaginary_wavenumber_cm⁻¹": 127, "zero-point_change_eV": -0.01, "prefactor_THz": {"100 °C": 12.0, "250 °C": 12.0, "400 °C": 13.0}}], "rates": {"100 °C": {"prefactor_THz": 17.0, "log10_of_the_rate_per_second": {"r²SCAN": -2.4, "HSE06": -3.4, "DD-PBE0": -3.7, "HISS": -4.4, "HSE06, relaxed": -3.4}, "range_in_decades": 2.0, "H's_rate_over_D's": 1.0}, "250 °C": {"prefactor_THz": 16.0, "log10_of_the_rate_per_second": {"r²SCAN": 1.9, "HSE06": 1.3, "DD-PBE0": 1.1, "HISS": 0.5, "HSE06, relaxed": 1.3}, "range_in_decades": 1.4, "H's_rate_over_D's": 1.0}, "400 °C": {"prefactor_THz": 16.0, "log10_of_the_rate_per_second": {"r²SCAN": 4.4, "HSE06": 3.9, "DD-PBE0": 3.7, "HISS": 3.3, "HSE06, relaxed": 3.9}, "range_in_decades": 1.1, "H's_rate_over_D's": 1.0}}, "notes": ["Its rates, and H's over D's (in r²SCAN), count the other saddle given too, while the barrier and the prefactor beside them are those of r²SCAN's highest alone. A height over it is from single points at both saddles, as the search left them, with spin tested only at a narrow gap. Relaxed HSE06 takes HSE06's."]}, {"hop": "H moves among the metals", "saddles_on_the_way": 2, "at_the_highest": "a rearrangement on the way", "H_moves_Å": [2.79], "film's_change": {"furthest_move": "O by 1.78 Å", "move_over_0.5_Å": "4 O", "bonds_broken": "6 Zn–O", "bonds_made": "4 Zn–O"}, "saddle": {"its_unstable_mode_moves_most": "O", "hydrogen": [{"nearest_O_Å": 2.407, "its_metals": "Zn at 1.52 Å (2 O), Ga at 2.00 Å (4 O)", "Bader_charge_e": -0.36}], "moving_O's_metals": "Zn at 2.00 Å (5 O), Zn at 2.00 Å (4 O), Zn at 2.00 Å (4 O), Zn at 2.29 Å (5 O)", "atoms_within_3.5_Å_of_the_moving_O_xyz": "O 0.00 0.00 0.00; Zn 1.95 -0.29 -0.35; Zn -1.16 -0.18 1.62; Zn -1.57 0.63 -1.07; Zn 0.35 -2.23 0.39; Zn 0.76 2.45 0.56; O 1.84 -1.51 1.42; O -2.55 0.89 0.78; H 1.08 2.65 -0.92; O 0.03 0.21 3.09; O 1.83 -2.27 -1.06; O -0.77 1.71 -2.50; O 2.42 0.77 -1.91; O -2.75 -0.94 -1.53; O -2.33 -1.83 1.46; Zn 0.87 0.63 -3.13; O -0.98 -3.12 -1.04; Ga -2.54 -2.34 -0.31; Zn 1.99 -0.36 2.85", "imaginary_wavenumber_cm⁻¹": 132}, "end": {"hydrogen_is": "H on metal", "hydrogen": [{"nearest_O_Å": 2.391, "its_metals": "Zn at 1.59 Å (3 O), Zn at 1.82 Å (4 O)", "Bader_charge_e": -0.43}]}, "end_over_the_start_eV": {"r²SCAN": 0.61, "HSE06": 0.66, "DD-PBE0": 0.67, "HISS": 0.72, "HSE06, relaxed": 0.66}, "barrier_eV": {"r²SCAN": 1.16, "HSE06": 1.24, "DD-PBE0": 1.27, "HISS": 1.37, "HSE06, relaxed": 1.25}, "barrier's_range_across_methods": {"eV": 0.21, "percent_of_their_mean": 16}, "zero-point_change_eV": -0.03, "other_saddles_that_slow_it": [{"over_r²SCAN's_highest_eV": {"r²SCAN": -0.04, "HSE06": -0.06, "DD-PBE0": -0.08, "HISS": -0.15}, "imaginary_wavenumber_cm⁻¹": 127, "zero-point_change_eV": -0.01, "prefactor_THz": {"100 °C": 12.0, "250 °C": 12.0, "400 °C": 13.0}}], "rates": {"100 °C": {"prefactor_THz": 9.1, "log10_of_the_rate_per_second": {"r²SCAN": -2.9, "HSE06": -3.9, "DD-PBE0": -4.3, "HISS": -5.6, "HSE06, relaxed": -3.9}, "range_in_decades": 2.7, "H's_rate_over_D's": 1.0}, "250 °C": {"prefactor_THz": 8.5, "log10_of_the_rate_per_second": {"r²SCAN": 1.6, "HSE06": 0.9, "DD-PBE0": 0.6, "HISS": -0.3, "HSE06, relaxed": 0.9}, "range_in_decades": 1.9, "H's_rate_over_D's": 1.0}, "400 °C": {"prefactor_THz": 8.3, "log10_of_the_rate_per_second": {"r²SCAN": 4.1, "HSE06": 3.5, "DD-PBE0": 3.3, "HISS": 2.6, "HSE06, relaxed": 3.5}, "range_in_decades": 1.4, "H's_rate_over_D's": 1.0}}, "notes": ["Its rates, and H's over D's (in r²SCAN), count the other saddle given too, while the barrier and the prefactor beside them are those of r²SCAN's highest alone. A height over it is from single points at both saddles, as the search left them, with spin tested only at a narrow gap. Relaxed HSE06 takes HSE06's."]}]}], "note_on_the_runs": "A run of rough relaxations has up to four, with the time of all and the steps of the longest.", "run_times": ["rough r²SCAN relaxations of a search, in our DFT code, 21 runs (151 atoms): 186 to 830 s each on 4 vCPUs (AMD EPYC, Intel Xeon).", "rough r²SCAN bands, with their saddles and descents, in our DFT code, 31 runs (151 atoms): 230 to 1,885 s each on 8 vCPUs (AMD EPYC, Intel Xeon).", "rough r²SCAN bands, with their saddles and descents, in our DFT code, 30 runs (151 atoms): 150 to 2,897 s each on 4 vCPUs (AMD EPYC, Intel Xeon).", "r²SCAN saddle search and single point, in our DFT code, 6 runs (151 atoms): 182 to 714 s each on 8 vCPUs (AMD EPYC, Intel Xeon).", "single points in HSE06, DD-PBE0, HISS, with the search for lower states, in our DFT code, 10 runs (151 atoms): 36 to 88 s each on one H100.", "HSE06 saddle search and single point, in our DFT code, 5 runs (151 atoms): 22 to 32 s each on one H100.", "r²SCAN relaxation and single point, in our DFT code, 5 runs (151 atoms): 244 to 443 s each on 8 vCPUs (Intel Xeon).", "HSE06 relaxation and single point, in our DFT code, 5 runs (151 atoms): 20 to 25 s each on one H100.", "the whole cell's rough r²SCAN force constants, by finite differences, in our DFT code, 8 runs (151 atoms): 135 to 189 s each on one H100.", "single points in r²SCAN, HSE06, DD-PBE0, HISS, with the search for lower states, in our DFT code, 3 runs (151 atoms): 37 to 82 s each on one H100."]}